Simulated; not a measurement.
{"formula": "YbCu4Ag", "space_group": "F-43m", "property": "Raman spectrum", "method": {"name": "harmonic modes at Γ, from force constants by perturbation theory in r²SCAN", "program": "The DFT code, with our own scripts for the modes and their symmetries", "known_error": "In our tests on 8 metals, half of 23 measured Raman lines were met within 2.1%, but three were 13 to 15% off."}, "notes": ["The lines' areas aren't calculated.", "The k-points can move a metal's low modes far: in our tests a denser mesh raised one by half in one metal, and made a large imaginary one real in another.", "The values leave out spin–orbit coupling.", "The remaining notes are on the crystal's structure and ground state.", "r²SCAN binds trivalent Yb too weakly, by about 0.6 eV for each Yb atom beyond its usual error, and divalent YbCl₂ by 0.4, in our tests against measurement. It also puts Yb's filled 4f levels too high, which narrows the gap of a compound of divalent Yb or closes it."], "caution": "Some of these results are doubtful; see the notes after them.", "structure": {"cell": {"a": 7.068}, "sites": [["Yb", "4a", 0, 0, 0], ["Cu", "16e", 0.6241, 0.6241, 0.6241], ["Ag", "4c", 0.25, 0.25, 0.25]], "relaxed_in": "r²SCAN", "starting_structure": "a calculated one from the Materials Project"}, "values": {"lines_allowed_by_symmetry": 5, "strongest_line_cm-1": null, "strongest_line_percent_of_area": null, "strongest_line_efficiency_1e-9_per_cm_per_sr": null, "total_efficiency_1e-9_per_cm_per_sr": null, "lines": [{"frequency_cm-1": 102, "symmetry": "T2", "kinetic_energy_and_motion": "Ag 64%, Cu 36%"}, {"frequency_cm-1": 122, "symmetry": "T2", "kinetic_energy_and_motion": "Yb 64%, Cu 21%, Ag 16%"}, {"frequency_cm-1": 161, "symmetry": "E", "kinetic_energy_and_motion": "Cu 100%"}, {"frequency_cm-1": 202, "symmetry": "T2", "kinetic_energy_and_motion": "Cu 96%"}, {"frequency_cm-1": 278, "symmetry": "A1", "kinetic_energy_and_motion": "Cu 100%"}], "optical_modes_by_where_symmetry_allows_them": {"Raman": "A1 + E", "Raman and infrared": "3T2", "neither Raman nor infrared": "T1"}}, "ground_state": {"method": "r²SCAN", "program": "dft", "energy_above_hull_meV_per_atom": 0, "magnetic_order": "none"}, "notes_on_the_results": {"notes": ["In r²SCAN the crystal has no gap, so any laser would be in resonance.", "A separate calculation of its harmonic spectrum, by frozen waves, found no imaginary mode at its own wavevectors.", "The remaining notes are on the crystal's structure and ground state.", "Spin–orbit coupling takes the ground state's density of states at the Fermi level from 0.71 to 1.09 per eV per atom. So large a change may come from a sharp peak, and is then unreliable."]}, "run_times": {"this_property": ["r²SCAN DFPT Γ-point phonons with their ground state (6 atoms, 1,024 k-points): 9.6 min on 16 vCPUs (Intel Xeon)."]}}